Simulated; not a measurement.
{"formula": "ZnCoON", "space_group": "P4/nmm", "property": "relaxed structure and formation energy", "method": {"name": "r²SCAN", "program": "dft", "known_error": "On compounds other than oxides and halides in our tests, it missed measured formation enthalpies by 0.06 eV per atom and volumes by 1.6% on average. Its competing phases and elements may have used any of our builds. Put on one zero, their energies agreed within 0.13 meV per atom in nine of ten, but about one magnetic run in fifty ended in another state."}, "notes": ["A learned potential took the relaxation's first steps, and DFT finished it. No distortion of lower symmetry was looked for, except any that an order of spins or orbitals brings, so the crystal may be unstable against one.", "The hull is built from a list of measured and predicted phases of these elements, in the same method. Most of those were relaxed by a learned potential and then loosely by DFT, which in a few left the potential's cell as it was.", "In our tests the cohesive energies of 22 transition metals missed by 0.4 eV per atom on average, and a compound carries its elements' errors in proportion.", "Our list of phases has no other structure of this formula, so none was compared.", "Its gap is called direct or indirect in the zone of the magnetic cell, which is twice as large as the crystal's primitive cell and folds its bands.", "r²SCAN can choose the wrong magnetic order, or give one to a crystal that really has none."], "caution": "Some of these results are doubtful; see the notes after them.", "structure": {"origin_choice": 2, "cell": {"a": 3.719, "c": 6.844}, "sites": [["Zn", "2a", 0.75, 0.25, 0], ["Co", "2c", 0.25, 0.25, 0.3964], ["O", "2b", 0.75, 0.25, 0.5], ["N", "2c", 0.25, 0.25, 0.1281]], "relaxed_in": "r²SCAN", "before_relaxation": {"source": "a calculated one from the Open Quantum Materials Database", "space_group": "P4/nmm", "origin_choice": 2, "cell": {"a": 3.753, "c": 6.841}, "sites": [["Zn", "2a", 0.75, 0.25, 0], ["Co", "2c", 0.25, 0.25, 0.3928], ["O", "2b", 0.75, 0.25, 0.5], ["N", "2c", 0.25, 0.25, 0.1238]]}}, "values": {"formation_energy_eV_per_atom": -0.456, "energy_above_hull_meV_per_atom": 366, "cohesive_energy_eV_per_atom": 3.91, "band_gap_eV": 0.79, "gap_is_direct": false, "least_direct_gap_eV": 0.85, "density_g_per_cm3": 5.41, "volume_Å3_per_atom": 11.83, "magnetic_order": "antiferromagnetic", "kind_of_order_is_decided_in_this_method": false, "net_moment_μB_per_formula_unit": 0.0, "dimensions_of_bonding": 3, "is_polar": false, "nearest_neighbours_Å": {"Co–N": 1.84, "Co–O": 1.99, "Zn–N": 2.06}, "neighbours": {"Zn": "4 N at 2.06 Å and 4 Zn at 2.63 Å", "Co": "1 N at 1.84 Å and 4 O at 1.99 Å [CoNO₄ square pyramid]", "O": "4 Co at 1.99 Å", "N": "1 Co at 1.84 Å and 4 Zn at 2.06 Å"}, "shortest_distances_of_other_pairs_Å": {"Co–Co": 2.99, "Zn–Co": 3.29}, "lowest_mixture_of_other_formulas": [{"formula": "ZnO", "space_group": "P6_3mc", "share_of_atoms": 0.5, "formation_energy_eV_per_atom": -1.636, "structure_is_from": "the Materials Project"}, {"formula": "N2", "space_group": "Pa-3", "share_of_atoms": 0.25, "formation_energy_eV_per_atom": -0.016, "structure_is_from": "the Materials Project"}, {"formula": "Co", "share_of_atoms": 0.25}], "energy_above_that_mixture_meV_per_atom": 366}, "notes_on_the_results": {"notes": ["Through its 4 N, Zn shares edges with 4 Zn, and corners with 4 Zn (Zn–N–Zn 130°) and 4 Co. Through its 4 O and 1 N, Co shares edges with 4 Co, and corners with 4 Zn and 4 Co (Co–O–Co 138°).", "The formation energy is relative to hcp Zn, ferromagnetic fcc Co (lower in r²SCAN than its usual form), O₂ molecules and N₂ molecules.", "The magnetic order is undecided, since the states that were compared may fill their orbitals differently.", "Without a U, the gap in r²SCAN of a compound with moments on an open d shell can be several times too narrow."]}, "run_times": {"relaxation_and_ground_state": ["The learned potential PET-OMat, first guess at the structure, which DFT may not use (8 atoms): 9 s on 4 vCPUs (AMD EPYC).", "r²SCAN single point, 12 runs: from 5 s (8 atoms, 192 k-points, light settings) to 15 s (8 atoms, 384 k-points, spin-polarised) on 4 vCPUs (AMD EPYC), summing to 2.0 min.", "r²SCAN single point, 3 runs (16 atoms, spin-polarised): from 7 s (96 k-points, light settings) to 13 s (128 k-points, light settings) on 16 vCPUs (AMD EPYC), summing to 30 s.", "r²SCAN relaxation, 3 runs (8 atoms): from 10 s (192 k-points, 7 steps) to 14 s (192 k-points, spin-polarised, 6 steps) on 4 vCPUs (AMD EPYC), summing to 34 s.", "r²SCAN relaxation (16 atoms, 96 k-points, spin-polarised, 6 steps): 10 s on 16 vCPUs (AMD EPYC).", "r²SCAN single point with band energies, 3 runs (16 atoms, 200 k-points, spin-polarised): from 14 s (bands at 19 k-points) to 26 s (bands at 143 k-points) on 16 vCPUs (AMD EPYC), summing to 54 s.", "Together these used 36 vCPU-minutes."]}}